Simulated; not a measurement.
{"formula": "Sr3Pt4In7", "space_group": "C2/m", "property": "Bader charges", "method": {"name": "r²SCAN, with Bader's analysis of the density", "program": "our DFT code", "known_error": "In our tests on over 100 crystals, our DFT code's and VASP's mean charges of an element differed by 0.01 e in the median, and by about 0.3 e at most, in perchlorates, where our DFT code's match a calculation with all the electrons."}, "notes": ["Sites are numbered by element in the order of the structure's list, and are given only where an element's atoms differ by 0.05 e or more.", "A Bader charge is not an oxidation state: in a salt it's usually smaller, and in an alloy it also counts how the atoms share the space.", "Our own script averages the atoms' charges, and gives any maximum of the density on a bond between two like atoms of a non-metal or metalloid to those atoms.", "Electrons between the atoms, as in an electride, count as an atom's unless the density has a maximum there.", "The values leave out spin–orbit coupling."], "values": {"mean_charges_e": {"Sr": 1.39, "Pt": -1.43, "In": 0.22}, "charges_of_unlike_sites_e": {"Sr1": 1.45, "Sr2": 1.36, "Pt1": -1.38, "Pt2": -1.48, "In1": -0.12, "In2": 0.26, "In3": 0.36, "In4": 0.21}, "mean_basin_volumes_Å3": {"Sr": 18.7, "Pt": 28.9, "In": 22.6}}, "structure": {"cell": {"a": 16.977, "b": 4.57, "c": 10.15, "beta": 123.04}, "sites": [["Sr", "2a", 0, 0, 0], ["Sr", "4i", 0.3071, 0, 0.298], ["Pt", "4i", 0.1192, 0, 0.8406], ["Pt", "4i", 0.3385, 0, 0.7193], ["In", "2c", 0, 0, 0.5], ["In", "4i", 0.1617, 0, 0.4294], ["In", "4i", 0.3178, 0, 0.97], ["In", "4i", 0.4972, 0, 0.7131]], "relaxed_in": "r²SCAN", "starting_structure": "a calculated one from the Alexandria database"}, "ground_state": {"method": "r²SCAN", "program": "our DFT code", "energy_above_hull_meV_per_atom": 33, "magnetic_order": "none"}, "run_times": {"this_property": ["Our DFT code, r²SCAN single point with Bader charges (14 atoms, 288 k-points): 25 s on 16 vCPUs (Intel Xeon)."]}}